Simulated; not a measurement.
{"formula": "Zn3GeF8", "space_group": "Cm", "property": "phonon spectrum", "method": {"name": "harmonic phonons by finite displacements in r²SCAN", "program": "Our DFT code for the forces and phonopy 4.13 for the interpolation, with our own scripts for the force constants and sums", "known_error": "In our tests of r²SCAN, 11 of 136 crystals with a measured structure had an imaginary mode, and in 7 crystals whose lowest mode was at 20i to 73i cm⁻¹, VASP's lay within 9 cm⁻¹ of it."}, "notes": ["The force constants are from frozen waves at 6 distinct wavevectors, on a superlattice that is at least 8 Å across.", "The LO–TO splitting is from Born charges and ε∞ found by perturbation theory in our DFT code with r²SCAN.", "The optical frequencies at Γ are without the shift of the longitudinal modes.", "The zone's boundary is listed only where a wave doubles the cell.", "The dispersion's lines are in the reciprocal axes of the conventional cell, and run from Γ up to the wave that doubles the primitive cell. A point with * is interpolated, which is least sure for the lowest branches, and can make a real mode imaginary. At ζ = 0 the longitudinal modes have their shift for that direction. On a superlattice under 10 Å across, a low mode with * can be off by half or more, as one was in our test of HfVGe.", "A negative frequency is an imaginary one.", "Wavevectors q are in the reciprocal axes of the conventional cell.", "The remaining notes are on the crystal's structure and ground state.", "The gap of a halide in r²SCAN is typically 25 to 35% too narrow, by our tests."], "caution": "Some of these results are doubtful; see the notes after them.", "structure": {"cell": {"a": 11.859, "b": 4.043, "c": 8.553, "beta": 116.78}, "sites": [["Zn", "2a", 0, 0, 0], ["Zn", "2a", 0.0907, 0, 0.4676], ["Zn", "2a", 0.2743, 0, 0.9261], ["Ge", "2a", 0.3608, 0, 0.4214], ["F", "2a", 0.0947, 0, 0.87], ["F", "2a", 0.1039, 0, 0.2546], ["F", "2a", 0.2372, 0, 0.6773], ["F", "2a", 0.3198, 0, 0.1887], ["F", "2a", 0.4666, 0, 0.9897], ["F", "2a", 0.5437, 0, 0.4758], ["F", "2a", 0.8172, 0, 0.9472], ["F", "2a", 0.9073, 0, 0.4063]], "relaxed_in": "r²SCAN", "starting_structure": "a calculated one from the Alexandria database"}, "values": {"has_imaginary_modes": true, "most_imaginary_frequency_cm-1": -43, "most_imaginary_at": "q = (1, 0, 1/2)", "highest_frequency_cm-1": 618, "optical_frequencies_at_gamma_cm-1": [-30, 48, 49, 92, 99, 106, 120, 121, 131, 134, 136, 140, 154, 166, 173, 189, 208, 222, 237, 276, 290, 306, 314, 321, 337, 355, 375, 399, 424, 482, 526, 549, 579], "highest_longitudinal_frequency_at_gamma_cm-1": 618, "frequencies_at_zone_boundary_cm-1": {"q = (1, 0, 1/2)": [-43, 2, 28, 42, 63, 80, 94, 102, 107, 114, 123, 130, 139, 143, 150, 154, 165, 166, 186, 210, 222, 257, 267, 280, 302, 319, 326, 342, 370, 399, 423, 424, 500, 528, 557, 590], "q = (1/2, 1/2, 1/2)": [-42, 64, 69, 78, 87, 90, 104, 113, 118, 130, 136, 148, 166, 174, 184, 186, 190, 198, 203, 220, 235, 238, 264, 272, 299, 306, 312, 324, 383, 411, 426, 438, 493, 529, 557, 572], "q = (1/2, 1/2, 0)": [-41, 58, 65, 82, 86, 94, 104, 115, 117, 132, 134, 148, 172, 174, 182, 188, 190, 198, 203, 215, 228, 239, 261, 276, 298, 311, 312, 323, 381, 413, 420, 456, 485, 531, 549, 573], "q = (1, 0, 0)": [-38, 25, 41, 52, 52, 61, 96, 102, 112, 115, 122, 130, 132, 146, 147, 150, 166, 178, 189, 214, 223, 246, 275, 283, 302, 316, 318, 346, 371, 398, 425, 426, 488, 536, 558, 586], "q = (0, 0, 1/2)": [-30, 27, 28, 37, 42, 57, 74, 92, 109, 117, 126, 128, 133, 138, 138, 152, 171, 173, 198, 209, 222, 256, 282, 292, 305, 321, 329, 341, 357, 376, 399, 424, 489, 525, 577, 614]}, "dispersion_cm-1": {"(ζ, 0, 0)": {"ζ = 0": [-30, 0, 0, 0, 48, 49, 93, 102, 106, 120, 128, 131, 134, 136, 140, 156, 167, 179, 189, 208, 222, 248, 281, 290, 314, 321, 332, 345, 358, 399, 424, 426, 488, 531, 562, 582], "ζ = 1/2*": [-41, 22, 24, 40, 53, 60, 91, 102, 108, 117, 126, 132, 133, 140, 143, 150, 166, 183, 190, 208, 222, 247, 276, 288, 311, 320, 324, 345, 364, 399, 424, 427, 488, 534, 560, 584], "ζ = 7/12*": [-41, 24, 28, 43, 53, 64, 91, 102, 108, 117, 125, 132, 133, 141, 144, 149, 166, 182, 190, 209, 223, 246, 276, 286, 309, 319, 322, 345, 365, 399, 424, 427, 488, 534, 560, 584], "ζ = 1": [-38, 25, 41, 52, 52, 61, 96, 102, 112, 115, 122, 130, 132, 146, 147, 150, 166, 178, 189, 214, 223, 246, 275, 283, 302, 316, 318, 346, 371, 398, 425, 426, 488, 536, 558, 586]}, "(0, ζ, 0)": {"ζ = 0": [0, 0, 0, 48, 48, 84, 92, 99, 107, 121, 122, 131, 134, 140, 154, 166, 173, 189, 208, 208, 237, 262, 276, 290, 306, 314, 337, 355, 375, 398, 423, 442, 482, 526, 549, 579], "ζ = 1/2*": [-39, 57, 67, 76, 94, 101, 101, 113, 117, 123, 138, 148, 170, 177, 182, 187, 191, 197, 204, 215, 230, 245, 258, 273, 292, 308, 315, 329, 380, 413, 422, 454, 485, 531, 549, 573], "ζ = 1": [-38, 25, 41, 52, 52, 61, 96, 102, 112, 115, 122, 130, 132, 146, 147, 150, 166, 178, 189, 214, 223, 246, 275, 283, 302, 316, 318, 346, 371, 398, 425, 426, 488, 536, 558, 586]}, "(0, 0, ζ)": {"ζ = 0": [-30, 0, 0, 0, 49, 49, 92, 100, 106, 120, 126, 131, 134, 136, 140, 155, 166, 177, 193, 218, 222, 237, 282, 290, 309, 321, 336, 343, 356, 375, 399, 424, 486, 527, 575, 617], "ζ = 1/4*": [-30, 17, 17, 30, 46, 48, 88, 93, 107, 119, 128, 129, 133, 137, 138, 152, 170, 175, 196, 213, 222, 247, 282, 291, 307, 321, 333, 342, 357, 376, 399, 424, 487, 526, 576, 615], "ζ = 1/2": [-30, 27, 28, 37, 42, 57, 74, 92, 109, 117, 126, 128, 133, 138, 138, 152, 171, 173, 198, 209, 222, 256, 282, 292, 305, 321, 329, 341, 357, 376, 399, 424, 489, 525, 577, 614]}}, "density_of_states": {"bin_width_cm-1": 40, "percent_of_modes": [2, 9, 13, 12, 14, 7, 8, 7, 5, 4, 5, 2, 3, 5, 3, 0], "percent_imaginary": 2.3}, "mean_frequency_cm-1": null, "zero_point_energy_meV_per_atom": null, "vibrational_entropy_J_per_K_mol_atoms": null, "isochoric_heat_capacity_J_per_K_mol_atoms": null}, "ground_state": {"method": "r²SCAN", "program": "our DFT code", "energy_above_hull_meV_per_atom": 109, "magnetic_order": "none"}, "notes_on_the_results": {"notes": ["There are imaginary modes at 6 of the 6 wavevectors that were calculated. The lowest calculated mode is 43i cm⁻¹ at q = (1, 0, 1/2). It has 53% of its kinetic energy on F, 36% on Ge and 11% on Zn, and moves the atoms mostly along b. F moves furthest. So the crystal would distort at 0 K, unless zero-point motion prevents it. Heat can make such a structure stable, which harmonic phonons can't show.", "The sums over the modes don't count as values, since they need every mode to be real. With every imaginary mode, which is 2.3% of all, taken as a real one of the same size, the sums over the zone give a mean frequency of 238 cm⁻¹, a zero-point energy of 44.3 meV per atom, and at 298 K an entropy of 29.4 and a heat capacity of 21.8 J/(K·mol of atoms). The lowest gap in the spectrum runs from 458 to 482 cm⁻¹."]}, "run_times": {"this_property": ["Our DFT code, r²SCAN single point, 193 runs: from 11 s (12 atoms, 64 k-points) to 37 s (24 atoms, 32 k-points) on 4 vCPUs (AMD EPYC), summing to 80 min.", "Our DFT code, r²SCAN DFPT permittivity and Born charges with their ground state (12 atoms, 54 k-points, further k-points of its own for the field's response): 14 s on 16 vCPUs (AMD EPYC).", "phonopy, phonon spectrum and thermal properties from given force constants (12 atoms): 5 s on 4 vCPUs (AMD EPYC).", "phonopy, phonon density of states from given force constants (12 atoms): 3 s on 4 vCPUs (AMD EPYC).", "phonopy, phonon dispersion from given force constants (12 atoms): 1 s on 4 vCPUs (AMD EPYC).", "Together these used 5.4 vCPU-hours."]}}